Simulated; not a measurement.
{"formula": "TlAg2RhF8", "space_group": "P2/m", "property": "effective masses", "method": {"name": "r²SCAN without spin–orbit coupling or phonons, as the bare bands' conductivity masses, averaged over each edge's carriers at 300 K", "program": "The DFT code and BoltzTraP2 26.3.1"}, "notes": ["A carrier's mass is the harmonic mean over directions.", "The distance to the next band is the least at one k-point, among the states within 0.1 eV of the edge.", "Values are capped at 50 mₑ. A heavier mass is only rough, and the interpolation's noise can make it far too light.", "The remaining notes are on the crystal's structure and ground state.", "r²SCAN puts Cu's and Ag's filled d levels too high, so such a compound's gap is typically 1 to 2 eV too narrow, and can close."], "caution": "Some of these results are doubtful; see the notes after them.", "values": {"electron_mass_mₑ": 0.95, "electron_masses_by_direction_mₑ": {"at 5° from [101]": 0.6, "along [10−1]": 1.2, "along b": 1.4}, "electron_density_of_states_mass_mₑ": 1.0, "effective_density_of_conduction_states_at_300_K_per_cm3": 2.5e+19, "conduction_bottom_at": "Γ", "distance_to_the_next_conduction_band_eV": 1.54, "hole_mass_mₑ": 3.2, "hole_masses_by_direction_mₑ": {"along [101]": 1.6, "along b": 3.1, "at 5° from [10−1]": "over 50"}, "hole_density_of_states_mass_mₑ": 5.8, "effective_density_of_valence_states_at_300_K_per_cm3": 3.5e+20, "valence_top_at": "Γ", "distance_to_the_next_valence_band_eV": 0.14}, "structure": {"cell": {"a": 4.968, "b": 6.758, "c": 5.496, "beta": 92.12}, "sites": [["Tl", "1a", 0, 0, 0], ["Ag", "2l", 0.5, 0.2664, 0.5], ["Rh", "1b", 0, 0.5, 0], ["F", "2m", 0.3349, 0, 0.2477], ["F", "2n", 0.3207, 0.5, 0.222], ["F", "4o", 0.1439, 0.2779, 0.8055]], "relaxed_in": "r²SCAN", "starting_structure": "a calculated one from the Alexandria database"}, "ground_state": {"method": "r²SCAN", "program": "dft", "energy_above_hull_meV_per_atom": 35, "magnetic_order": "none"}, "notes_on_the_results": {"notes": ["Holes, whose edge lies at Γ: 1.65 mₑ along [101], 3.09 along b and 55 at 5° from [10−1], with a harmonic mean of 3.17. Their density-of-states mass, with all bands and valleys, is 5.75 mₑ. At the edge's own wavevector, the next band lies 0.25 eV lower. Among the states within 0.1 eV of the edge, that vertical distance falls to about 0.14 eV.", "The gap of these bands, 0.45 eV, is well under HSE06's with spin–orbit coupling, 1.68, but HSE06 can overstate the gaps of such compounds, so either may be the nearer.", "The remaining notes are on the crystal's structure and ground state.", "The crystal's relaxation moved far from the starting structure."], "on_the_method": {"known_error": "We have no test on bands as narrow as its holes', whose masses depend strongly on the functional, and whose real carriers often hop as small polarons."}}, "run_times": {"this_property": ["r²SCAN single point with band energies, 5 runs (12 atoms, 126 k-points): from 9 s (bands at 87 k-points) to 31 s (bands at 290 k-points) on 16 vCPUs (Intel Xeon), summing to 79 s.", "BoltzTraP2, band interpolation and Boltzmann transport (12 atoms, 4 bands, 566 irreducible k-points): 7 s on 4 vCPUs (AMD EPYC).", "Together these used 22 vCPU-minutes."]}}